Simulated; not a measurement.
{"what": "Modifying a surface, as before an etch: added Cl, on bare In₀.₅Ga₀.₅As(110)", "coverage": "2 Cl atoms in the cell, which is 1.4 per nm², or 1/3 for each (1×1) cell of the unreconstructed face", "series": "The coverage changes, through 2, 4, 6, 8, 12, 16, 18 and 24 in the cell.", "method": "Plane-wave PAW DFT in our DFT code, with a smooth cutoff centred on 570 eV, a Γ-centred 3×3 mesh, a dipole correction, and Gaussian smearing of 0.02 eV, extrapolated to zero. Slabs and gases were relaxed in r²SCAN+rVV10. RPBE, rev-vdW-DF2 and HSE06 are single points on the r²SCAN+rVV10 structures and lattice, and of those only rev-vdW-DF2 has dispersion. The cell keeps the untreated lattice, so a modified layer can be strained. Energies have no zero-point, thermal or spin–orbit terms, and none is a barrier. Each slab's energy had a search for lower electronic states, spin-polarised ones included (a lighter one in HSE06). Each gas is the lowest of a few shapes, in each functional's own lowest spin, which needn't be the measured ground state.", "starting_surface": "Ga₁₅In₁₅As₃₀, over 145.8 Å². The slab was cut from the bulk crystal, with 5 atomic layers and a bare, relaxed back. The lowest 2 are held. The alloy is modelled as ordered, with alternate cube planes of In and Ga, so that the two alternate along the face's chains.", "search": "Basin hopping with short anneals, on the learned potentials PET-MAD-XS and PET-MAD-S (1.6), which have no spin, tried 4,327 structures, with the added atoms on the surface, in its bonds and beneath it. The lowest structures at a neighbouring coverage (after a further search) were also tried here, first on a learned potential. The surface's own atoms could move, but none was added or lost. A structure didn't count if a molecule had come off, if two like added atoms had bonded, if one lay among the held atoms, or if it stood over 6 Å above the starting top. DFT calculated 16 of them and relaxed 11, with PET-MAD-S choosing the optimiser's steps. The lowest in this cell needn't be the real surface's form, nor one that it can reach.", "known_errors": "This kind's check against measurements passed for structures, and missed for energies and levels. In r²SCAN+rVV10, 25 bond lengths of adatoms on metals, Si and Ge were off by a mean 1.3% (0.03 Å), and the commonest site was right in all 30 layers, though for I on Ni(100) the lowest structure was a rebuilt one, and not the measured overlayer. It overbound H, O, Cl and I on metals by a mean 12% of the bond to the free atom (0.41 eV in 14 cases, against a mark of 8%), and by 28% in the four with a halogen. On those 14, rev-vdW-DF2 erred by 12% and RPBE by 5%. They take the lowest calculated coverage, which can be below the measured one. In r²SCAN+rVV10, eight changes of a work function, ionisation energy or electron affinity were off by a mean 38% (0.51 eV, against a mark of 25%), and 11 of 12 measured signs were right. The largest error was 87% (2.6 eV), for O on diamond, where the search found a rebuilt layer that the real surface needn't have. No binding energy was checked on a semiconductor. Against nine measured enthalpies of reactions among main-group gases, the bare electronic energies were off by a mean 2% (0.16 eV) in r²SCAN+rVV10, 8% in RPBE, 5% in rev-vdW-DF2 and 2% in HSE06. Against four of tungsten's fluorides, which also lack spin–orbit coupling, r²SCAN+rVV10 overbound by a mean 7% (0.9 eV). Removal energies haven't been checked against measurements, and aren't etch rates. They can jump by several eV between coverages, with how well the hole heals. Of about 1,600 whose remaining atoms another calculation also reached, a fifth were over 10% lower with the rest in its lowest known form. RPBE's removal energies can be far below the others'. In one test each on Si, TiN and HfO₂, relaxing the slabs in RPBE at its own volume raised them by 1, 5 and 19% (up to 0.65 eV), which closed under a fifth of that difference. A second search, twice as hard and from another seed, ended over 0.05 eV a cell above or below the first in 3 of 78 plain overlayers, and in 33 of 76 rebuilt layers. Those 33 differed by a median 3% of the mean reaction energy (0.04 eV), and four by over 10%. On the same structures and one k-point, VASP differed from our DFT code by a mean 0.7% in both 173 reaction energies (0.01 eV) and 100 removal energies (0.03 eV). Lower structures can still have been missed. A rebuilt layer's shift of levels depends on the structure that its search ended in, which all the methods share. In 76 such layers a second search moved it by a mean 22% (0.24 eV) in r²SCAN+rVV10, and by up to 2 eV, with a change of sign. It moved 78 plain overlayers' shifts by a mean 4%, and seven of those by 0.05 to 0.5 eV.", "lowest_structure_in_r²SCAN+rVV10": "Back bonds broken in the cell: 1. Added atoms that lie beneath a neighbour: 0. Atoms other than H, N, O, S and halogens that lie over 1.2 Å from the starting places that they best match: 1 As (up to 3.7 Å). New bonds among the surface's own atoms: 1 As–As.", "reaction_energies_eV (negative is downhill)": [{"reaction": "1/2 Cl₂(g) → Cl(surface)", "mean_from_the_starting_surface": {"r²SCAN+rVV10": -1.79, "RPBE": -1.49, "rev-vdW-DF2": -1.74, "HSE06": -1.54}, "methods_on_its_sign": "they agree"}, {"reaction": "Cl(g) → Cl(surface)", "mean_from_the_starting_surface": {"r²SCAN+rVV10": -3.1, "RPBE": -2.79, "rev-vdW-DF2": -3.16, "HSE06": -2.84}, "methods_on_its_sign": "they agree"}, {"reaction": "HCl(g) → Cl(surface) + 1/2 H₂(g)", "mean_from_the_starting_surface": {"r²SCAN+rVV10": -0.83, "RPBE": -0.59, "rev-vdW-DF2": -0.88, "HSE06": -0.56}, "methods_on_its_sign": "they agree"}], "taking_off_an_atom": {"about": "The energy to take one atom of the surface into the gas, alone or with ligands from within 5 Å. PET-MAD-S ranked up to 12 unlike atoms that have enough within that reach, mostly with only their own and the nearest others, and DFT relaxed what the easiest of those left behind. That had no further search, so each value is an upper bound on its reaction's energy in this cell. A lone atom was taken from a modified site. Bonds and moves are net changes, since a like atom can drop into the hole. Only these products were tried.", "from_this_surface": [{"leaves_as": "In(g)", "its_unpaired_electrons_in_r²SCAN+rVV10": 1, "energy_eV": {"r²SCAN+rVV10": 4.69, "RPBE": 3.79, "rev-vdW-DF2": 4.26, "HSE06": 4.36}, "methods_on_the_sign": "they agree", "bonds_cut": {"As–In": 3, "In–Cl": 1}, "net_bonds_gained_by_the_rest": {"As–As": 1}, "atoms_tried": 1, "largest_move_of_the_rest_Å": 1.28}], "from_the_starting_surface": [{"leaves_as": "In(g)", "its_unpaired_electrons_in_r²SCAN+rVV10": 1, "energy_eV": {"r²SCAN+rVV10": 4.52, "RPBE": 3.35, "rev-vdW-DF2": 3.91, "HSE06": 4.22}, "methods_on_the_sign": "they agree", "bonds_cut": {"As–In": 3}, "net_bonds_gained_by_the_rest": {"As–As": 1}, "atoms_tried": 2, "largest_move_of_the_rest_Å": 1.39}]}, "the_modified_layer": {"about": "All in r²SCAN+rVV10, as means over each group. For the surface's own atoms, two numbers are the values before and after the modification. Bonds are judged by distance. A back bond joins two of the starting surface's atoms, other than H and terminal groups, and counts as broken once it's 25% longer or another atom has gone into it. ICOHP (more negative for a stronger covalent bond, and not a bond energy) and the bond order ICOBI come from our DFT code's own, still provisional projection, and compare only between bonds of the same elements. Bader's charges are left out where their basins are in doubt. Löwdin's depend on the projection, and show only trends.", "added_atoms": [{"atoms": "1 Cl, bonded to 1 Ga and 1 In", "height_over_those_Å": 0.74, "Bader_charge_e": -0.67, "Löwdin_charge_e": -0.19, "Cl–Ga": {"length_Å": 2.378, "ICOHP_eV": -4.19, "ICOBI": 0.57}, "Cl–In": {"length_Å": 2.756, "ICOHP_eV": -2.23, "ICOBI": 0.34}}, {"atoms": "1 Cl, bonded to 1 Ga", "height_over_those_Å": 1.73, "Bader_charge_e": -0.63, "Löwdin_charge_e": -0.29, "Cl–Ga": {"length_Å": 2.191, "ICOHP_eV": -6.3, "ICOBI": 0.86}}], "lowest_and_highest_added_atom_over_the_starting_top_Å": [-0.72, 1.46], "mean_distance_to_the_nearest_like_added_atom_Å": {"Cl": 7.58}, "the_surface's_atoms": [{"atoms": "2 Ga, bonded to 1 Cl of the added atoms", "rise_Å": 0.16, "Bader_charge_e": [0.7, 0.93], "change_of_Löwdin_charge_e": 0.09, "back_bonds_an_atom": {"before": 3.5, "kept": 3.0, "broken": 0.5}, "kept_back_bonds": {"to": "As", "length_Å": [2.453, 2.497], "ICOHP_eV": [-5.12, -4.79], "ICOBI": [0.868, 0.804]}}, {"atoms": "1 In, bonded to 1 Cl of the added atoms", "rise_Å": 0.44, "Bader_charge_e": [0.74, 0.84], "change_of_Löwdin_charge_e": -0.01, "back_bonds_an_atom": {"before": 3.0, "kept": 3.0}, "kept_back_bonds": {"to": "As", "length_Å": [2.599, 2.704], "ICOHP_eV": [-4.63, -4.03], "ICOBI": [0.884, 0.803]}}], "broken_back_bonds_in_the_cell": 1}, "levels_eV": {"about": "The edges are the highest filled and lowest empty levels on the mesh, from the vacuum over the top face. The whole slab's are often states of its untreated back, so the upper half's take only levels with a third or more of their weight above about the starting slab's middle, and can jump by 1 eV or more as a level crosses that share. They are a thin slab's, which may be surface states, and aren't the bulk's ionisation energy or electron affinity.", "edges": {"r²SCAN+rVV10": {"before": {"whole_slab": [-5.14, -4.0], "upper_half": [-5.14, -4.0]}, "after": {"whole_slab": [-5.48, -4.32], "upper_half": [-5.48, -4.32]}}, "HSE06": {"before": {"whole_slab": [-5.28, -3.83], "upper_half": [-5.28, -3.83]}, "after": {"whole_slab": [-5.64, -4.14], "upper_half": [-5.64, -4.14]}}}, "rise_of_the_vacuum_level_over_the_held_atoms'_potential": {"r²SCAN+rVV10": 0.29, "RPBE": 0.3, "rev-vdW-DF2": 0.28, "HSE06": 0.31}}, "other_structures": {"others_that_r²SCAN+rVV10_relaxed_to_within_0.01_to_0.2_eV_a_cell": 6, "some_with_other_sites_or_bonds (which needn't be the next lowest)": [{"r²SCAN+rVV10_energy_above_this_one_eV_a_cell": 0.01, "added_atoms": "1 Cl bonded to 1 In; 1 Cl bonded to 2 In. Broken bonds of the surface's own: 2. New ones: 2."}, {"r²SCAN+rVV10_energy_above_this_one_eV_a_cell": 0.15, "added_atoms": "1 Cl bonded to 1 As; 1 Cl bonded to 1 Ga. Broken bonds of the surface's own: 0."}]}, "structure": {"about": "Relaxed in r²SCAN+rVV10, in Cartesian Å, and without its 36 deepest atoms.", "cell": [[10.16, 0.0, 0.0], [-0.061, 14.347, 0.0], [0.0, 0.0, 28.0]], "added": ["Cl 3.31 10.79 12.43", "Cl 9.49 2.47 10.25"], "others": ["As 7.34 14.15 11.91", "As 2.36 14.31 11.07", "As 6.17 4.24 11.05", "As 9.66 9.50 10.99", "As 2.77 7.30 10.84", "Ga 3.45 12.13 10.70", "In 9.84 14.13 10.68", "As 6.10 12.38 10.56", "Ga 6.69 1.82 10.50", "In 7.18 9.92 10.34", "In 3.73 4.92 10.31", "Ga 0.43 7.39 10.18", "In 6.78 5.71 8.86", "As 2.75 10.68 8.75", "In 3.21 0.91 8.74", "As 9.42 5.83 8.69", "Ga 3.48 8.30 8.68", "In 0.11 10.67 8.65", "As 5.97 8.30 8.64", "As 2.60 3.47 8.46", "As 5.87 0.93 8.41", "As 9.26 13.10 8.36", "Ga 0.19 3.60 8.34", "Ga 6.81 13.05 8.31"]}, "run_times": ["r²SCAN+rVV10 relaxation of the starting surface in our DFT code, with other functionals' single points (60 atoms): 1,333 s on 16 vCPUs (Intel Xeon).", "r²SCAN+rVV10 relaxations of a gas in our DFT code, with other functionals' single points, 5 runs (1 to 2 atoms): 29 to 690 s each on 8 vCPUs (AMD EPYC).", "relaxations with the treatment undone, on the learned potential PET-MAD-S (1.6): 36 s on 16 vCPUs (Intel Xeon Platinum 8259CL).", "r²SCAN+rVV10 relaxations of the surfaces that products leave behind, in our DFT code, with other functionals' single points, 2 runs (59 to 61 atoms): 1,502 to 1,832 s each on 16 vCPUs (AMD EPYC).", "HSE06 single points in our DFT code, from r²SCAN+rVV10's states (60 atoms): 88 s on one H200.", "basin hopping on the learned potentials PET-MAD-XS and PET-MAD-S (1.6), 3 runs (62 atoms): 401 to 599 s each on 16 vCPUs (AMD EPYC, Intel Xeon).", "r²SCAN+rVV10 relaxations of a coverage's candidates in our DFT code, with other functionals' single points (62 atoms): 2,962 s on 16 vCPUs (AMD EPYC).", "relaxations with a learned potential, and not DFT (62 atoms): 4 s on one shared H100.", "HSE06 single points in our DFT code, from r²SCAN+rVV10's states (61 atoms): 4,131 s on 32 vCPUs (Intel Xeon)."]}